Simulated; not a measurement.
{"formula": "K2SnCl6", "space_group": "P2_1/c", "property": "Seebeck coefficient against doping and temperature", "of": {"carriers": "holes"}, "method": {"name": "Boltzmann equation at a constant relaxation time, on HSE06's bands with spin–orbit coupling, as our own script fitted them to its levels and r²SCAN's", "program": "The DFT code and BoltzTraP2 26.3.1", "known_error": "In our only tests with gaps over 1 eV in r²SCAN, on three oxides and TiCoSb, whose gaps reach 2.2 eV, it fell short of all 14 measured coefficients, typically by a third. Our checks add no k-points between the lines that a note describes, so a value can occasionally be off by several times what they show, above all where many bands cross near an edge, as in a supercell."}, "notes": ["Each mass is that of one parabolic band with as many holes and the same conductivity or Seebeck coefficient.", "The values without an axis are for grains of all orientations side by side. In so low a symmetry the axes are the conductivity's principal ones, which are found anew at each doping and temperature.", "While one sign of carrier conducts, the coefficient depends on how the relaxation time changes with energy, and not on its length. The second set of values has scattering in proportion to the density of states, which in doped crystals missed measurements by more, nearly always falling short, and sometimes had the wrong sign.", "Doping only moves the Fermi level in the static crystal's bands, which is crude at 10²¹ per cm³. Phonon drag and polarons are left out, and whether the crystal can be so doped or so heated isn't calculated.", "The remaining notes are on the crystal's structure and ground state.", "The gap of a halide in r²SCAN+rVV10 is typically 25 to 35% too narrow, by our tests."], "caution": "Some of these results are doubtful; see the notes after them.", "structure": {"cell": {"a": 6.971, "b": 7.027, "c": 12.095, "beta": 124.76}, "sites": [["K", "4e", 0.2633, 0.044, 0.7514], ["Sn", "2a", 0, 0, 0], ["Cl", "4e", 0.1887, 0.0006, 0.2431], ["Cl", "4e", 0.2287, 0.7197, 0.0237], ["Cl", "4e", 0.3086, 0.2065, 0.0293]], "relaxed_in": "r²SCAN+rVV10", "starting_structure": "a calculated one from the Materials Project"}, "values": {"net_doping_per_cm3": [1e+18, 1e+19, 1e+20, 1e+21], "seebeck_coefficient_microvolt_per_K": {"300 K": [735, 536, 339, 149], "600 K": [805, 606, 408, 212], "900 K": [846, 648, 449, 252]}, "seebeck_coefficient_with_scattering_by_density_of_states_microvolt_per_K": {"300 K": [677, 479, 284, 103], "600 K": [767, 568, 370, 178], "900 K": [818, 619, 421, 227]}, "seebeck_coefficient_by_axis_microvolt_per_K": {"best conducting": {"300 K": [726, 528, 330, 138], "600 K": [792, 594, 396, 199], "900 K": [833, 634, 436, 239]}, "second": {"300 K": [743, 545, 348, 161], "600 K": [818, 619, 421, 226], "900 K": [858, 659, 461, 264]}, "third": {"300 K": [741, 543, 346, 156], "600 K": [811, 612, 414, 218], "900 K": [853, 654, 456, 260]}}, "conductivity_over_relaxation_time_1e18_per_ohm_m_s": {"300 K": [0.0076, 0.076, 0.75, 6.5], "600 K": [0.0049, 0.049, 0.48, 4.4], "900 K": [0.0036, 0.036, 0.36, 3.4]}, "conductivity_over_relaxation_time_by_axis_1e18_per_ohm_m_s": {"best conducting": {"300 K": [0.011, 0.11, 1.1, 9.1], "600 K": [0.0065, 0.065, 0.64, 5.7], "900 K": [0.0045, 0.045, 0.45, 4.2]}, "second": {"300 K": [0.006, 0.06, 0.59, 5.3], "600 K": [0.0042, 0.042, 0.42, 3.9], "900 K": [0.0033, 0.033, 0.33, 3.1]}, "third": {"300 K": [0.0059, 0.059, 0.58, 5.2], "600 K": [0.004, 0.04, 0.39, 3.6], "900 K": [0.003, 0.03, 0.3, 2.9]}}, "fermi_level_below_the_valence_band_top_eV": {"300 K": [-0.16, -0.1, -0.04, 0.03], "600 K": [-0.38, -0.26, -0.14, -0.01], "900 K": [-0.62, -0.44, -0.26, -0.08]}, "conductivity_mass_in_electron_masses": {"300 K": [3.7, 3.7, 3.8, 4.3], "600 K": [5.8, 5.8, 5.8, 6.4], "900 K": [7.8, 7.8, 7.8, 8.3]}, "seebeck_mass_in_electron_masses": {"300 K": [6.5, 6.5, 6.4, 6.0], "600 K": [5.6, 5.6, 5.5, 5.3], "900 K": [5.1, 5.1, 5.1, 5.0]}, "highest_power_factor_over_relaxation_time_1e10_W_per_m_K2_s": {"300 K": 15, "600 K": 20, "900 K": 22}, "doping_at_that_power_factor_per_cm3": {"300 K": 7e+20, "600 K": 1e+21, "900 K": 1e+21}, "seebeck_coefficient_at_that_power_factor_microvolt_per_K": {"300 K": 179, "600 K": 212, "900 K": 252}, "gap_of_these_bands_eV": 4.12}, "ground_state": {"method": "r²SCAN+rVV10", "program": "dft", "energy_above_hull_meV_per_atom": 0, "magnetic_order": "none"}, "notes_on_the_results": {"notes": ["The bands are r²SCAN's, corrected by a fit to HSE06's own levels at 35 k-points. Near the edges the fit misses a point that is left out of it by about 5 meV, on average.", "The bands have a gap of 4.12 eV, against a gap of 3.28 eV in r²SCAN with spin–orbit coupling.", "Within 0.3 eV of their top, the valence bands have maxima at Γ (one valley), at the zone-boundary point k = (0.5, 0.5, −0.5) (one valley, shared by 2 bands, 0.01 eV lower), at Γ (one valley, 0.04 eV lower), at the zone-boundary point k = (0, 0, 0.5) (one valley, 0.08 eV lower) and further off at other points. Here k is in the reciprocal axes of the conventional cell. Valleys with a barrier of under 15 meV between them count as one. Where two bands cross, the interpolation can make the crossing look like a valley.", "The sums count the calculated bands' states within 1.2 eV of the band edges, with BoltzTraP2's limit on the Fermi function's argument (fd._FD_XMAX) set to 60. For the second set, our script finds the mean squared velocity at each energy in bins of 0.005 meV, on up to eight randomly shifted k-meshes.", "BoltzTraP2 interpolated the bands from 334 k-points that symmetry leaves distinct, and misses further points near the edges by about 2 meV. The crystal's lattice planes lie up to 9.9 Å apart, so each k-point near a band edge was put on a line of 12 across the zone, at right angles to those planes. As a check, the sums were repeated with lines of half as many, and with a Fourier series that is smoother from one line to the next, each time with other random shifts. That changes the given tables of Seebeck coefficients and conductivities by 5% or less, with a coefficient's size taken as at least 86 μV/K and at most 500.", "The highest power factor is sought among the dopings of 10¹⁷ to 10²¹ per cm³ that give the coefficient the carriers' own sign, and leave the Fermi level within 0.5 eV of the gap. At 600 and 900 K it is still rising at one of those limits."]}, "run_times": {"this_property": ["r²SCAN single point (18 atoms, 24 k-points): 13 s on 4 vCPUs (AMD EPYC).", "r²SCAN single point (18 atoms, 90 k-points): 14 s on 16 vCPUs (AMD EPYC).", "r²SCAN single point with band energies, 3 runs (18 atoms, 24 k-points): from 9 s (bands at 27 k-points) to 19 s (bands at 69 k-points) on 16 vCPUs (AMD EPYC), summing to 37 s.", "r²SCAN+SOC single point with band energies, 4 runs (18 atoms, 24 k-points): from 20 s (bands at 5 k-points) to 85 s (bands at 62 k-points) on 16 vCPUs (Intel Xeon), summing to 3.6 min.", "Gaussian-process model of a hybrid's correction to the bands, 3 runs: 1 s each on 4 vCPUs (Intel Xeon), summing to 3 s.", "HSE06+SOC single point with band energies, 2 runs (18 atoms, 8 k-points, light settings): 2.8 min (bands at 12 k-points) and 3.9 min (bands at 18 k-points) on 32 vCPUs (Intel Xeon).", "r²SCAN+SOC single point with band energies, 3 runs (18 atoms, 24 k-points): from 55 s to 3.5 min (both of those: bands at 75 k-points) on 16 vCPUs (Intel Xeon), summing to 5.5 min.", "BoltzTraP2, band interpolation and Boltzmann transport, 3 runs (18 atoms, 24 bands): from 25 s (172 irreducible k-points) to 29 s (334 irreducible k-points) on 4 vCPUs (AMD EPYC), summing to 79 s.", "BoltzTraP2, band interpolation and search for valleys (18 atoms, 24 bands, 116 irreducible k-points): 3 s on 4 vCPUs (AMD EPYC).", "Together these used 6.4 vCPU-hours."]}}